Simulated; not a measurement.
{"subject": "A step of wet etching: the Si–As bond of SiF₃–AsH₂, attacked in water by OH⁻, with 3 further water molecules", "context": "The cluster is a free molecule that stands for one site of arsenic-doped silicon, with no lattice to hold it. The etchant is met in TMAH, KOH and ammonia baths. Clusters and etchants are crossed systematically, so this needn't be a workable etch, and one step's rate isn't a film's etch rate.", "cluster_smiles": "F[Si:1](F)(F)[AsH2:2]", "etchant_smiles": "[OH-:3]", "numbered_atoms": "1 is the centre, 2 leaves it, and 3 or an atom like it attacks. Protons on N, O, S and halogens are free to move, so the names are of the starting forms.", "total_charge": -1, "method": {"search": "A learned potential (OrbMol-v2), with a correction for the solvent that we fitted to DFT, searched at random for the complexes, intermediates and saddles, with protons passing directly or by way of the other molecules. It kept only paths on which the named etchant breaks the named bond, though a water may bind the centre too, and which leave the cluster's other bonds whole. So an attack by another of the molecules, on another bond or on a capping group may be faster. Most of that search ran on a quicker network that we taught to copy the potential, which then refined the lowest. All structures are closed shells, so no path by way of radicals, or of the solid's own electrons and holes, was searched.", "structures_and_vibrations": "B3LYP-D4 in PySCF, in a C-PCM continuum of water with SMD's radii (but at least 2 Å for metals), then converged the lowest candidates, followed each saddle downhill to both its ends by relaxations in short steps, and gave the vibrations, by differences of its forces. Its basis is def2-SVP on H to F, and def2-TZVP on heavier atoms without the main groups' f functions, with diffuse functions on N, chalcogens and halogens. Every structure, vibration and energy here is from DFT or beyond. ", "energies": "Final energies are single points by PySCF, in the def2-TZVPD basis with density fitting, in SMD's continuum of water at 25 °C, with SMD18's radii for Br and I and at least 2 Å for each metal. Elements past Kr have def2's scalar-relativistic core potentials, and there is no other relativity, no spin–orbit coupling and no counterpoise correction. The second continuum is C-PCM, with 1.2 times the van der Waals radii (1.32 Å for H, and at least 2.4 Å for metals) and no surface tensions. The values in a vacuum are on the same structures. There most ions with two or more negative charges don't bind their last electrons, which only the basis holds in. CCSD(T) is a composite estimate of its basis limit in a vacuum, with ωB97M-V's solvation energy added: Hartree–Fock in quadruple zeta, MP2's correlation extrapolated from triple and quadruple zeta (both by PySCF), and Psi4's DLPNO-CCSD(T) less its local MP2 in triple zeta, with its normal cut-offs, but for a tight one on pairs and looser ones on triples. The bases are jun-cc-pV(n+d)Z for H, B to F and Al to Cl, cc-pwCVnZ for the d block, and aug-cc-pwCVnZ less its highest diffuse shell for the heavier p block, with core potentials from Cu on. The d block's outer cores and the heavier p block's d shells are correlated, and other cores are frozen. On 14 small reactions of ours, the local approximation was 0.014 eV (0.6% of their mean size) from canonical CCSD(T) on average, and at most 0.04 eV (3%), and bound every complex a little too weakly.", "charges_and_bond_orders": "Charges, Wiberg's bond orders (both in intrinsic atomic orbitals) and frontier levels are ωB97M-V's in SMD. Atoms are numbered by their lines in that point's own structure, and angles are in degrees.", "free_energies": "A free energy adds to each method's energy the zero-point and thermal terms of a rigid rotor and harmonic oscillator, with Grimme's free-rotor entropy for soft modes, at 1 mol/L. Each state is the lowest arrangement that was found for it, with no symmetry number or entropy of conformers, so values are for one bond. Changes of conformer and of hydrogen bonds, the moves of protons away from an intermediate's centre or within the reactants' and products' complexes, and a metal's uptake of water are all taken to be fast.", "barriers_and_rates": "The barrier is the largest rise in free energy along the path, from the separate reactants, their complex, or any intermediate that is reached before that rise's top. B3LYP-D4, with estimated thermal terms, judges which minima off the path are so reached. But where such a minimum seemed deep enough to raise the barrier, and its way in lay within about 30 kJ/mol of that top, ωB97M-V at 25 °C settles it for all methods. Every method's barrier is along the path that is lowest by ωB97M-V, which needn't be its own lowest. Rates are Eyring's, with no tunnelling or recrossing. The continuum is that of pure water at 25 °C at every temperature, which is a rough stand-in for a hot or concentrated bath, and its own entropy is counted in the energy. Bringing molecules together costs a gas's entropy here, so a barrier from the separate reactants probably grows too fast with temperature, by roughly 15 kJ/mol in 100 K, and these rates give no reliable activation energy."}, "known_errors": "These calculations missed their check against measurements, in every method. On 31 measured rates of molecules in water, ωB97M-V's barriers are 13 kJ/mol (17%) off on average, which is over a hundredfold in rate. It orders 49 of 53 clearly different pairs of molecules' rates rightly, but its differences are about as far off as the measured ones are large. Against 19 etch rates of Si, Ge and their compounds, each taken as one site's barrier, it's 27 kJ/mol (30%) off, and orders only 16 of 21 clear pairs rightly, so it doesn't predict selectivities. Its 22 activation energies are 30 kJ/mol (51%) too low on average. No molecule tested an oxidation, fluoride's attack on Si, or any bond of Si or Ge but Si–O, and nothing tested HfO₂, ZrO₂, a low-k film or any III–V compound but AlN. Water's own path also runs in such a bath, so a barrier above water's doesn't mean that this etchant slows the step. In our own tests, three new searches in place of the one, with an earlier and less thorough way of following them up, moved 102 barriers by 4 kJ/mol (6%) on average, 13 of them by over 10, and by at most 26. Converging and vibrating the structures again in a triple-zeta basis on every atom moved 21 smaller cases' barriers by 1.2 kJ/mol (1.4%) on average, and by at most 4. The forces leave out the grid's response. Adding it, on a finer grid, moved 34 structures' free energies by 0.3 kJ/mol on average (0.4% of a typical barrier), and by at most 3.", "separate_reactants": {"about": "The zero of every level is the cluster alone at 1 mol/L, and the etchant together with its waters at 1 mol/L, each in the continuum.", "cluster": {"centre": "Si2", "centre's_charge": 1.74, "centre's_neighbours": [{"atoms": "Si2–As5", "group": "AsH₂, which leaves", "length_ang": 2.336, "bond_order": 1.01, "charge": -0.01}, {"atoms": "Si2–F1", "group": "F", "length_ang": 1.605, "bond_order": 0.64, "charge": -0.58, "hydrogen_bonds_accepted": 0, "angle_from_the_leaving_atom": 117}, {"atoms": "Si2–F3", "group": "F", "length_ang": 1.605, "bond_order": 0.64, "charge": -0.58, "hydrogen_bonds_accepted": 0, "angle_from_the_leaving_atom": 112}, {"atoms": "Si2–F4", "group": "F", "length_ang": 1.605, "bond_order": 0.64, "charge": -0.58, "hydrogen_bonds_accepted": 0, "angle_from_the_leaving_atom": 112}], "highest_filled_eV": -10.052, "lowest_empty_eV": 0.821}, "etchant_with_its_waters": {"molecules": "OH⁻ + 3 H₂O", "highest_filled_eV": -9.85}}, "mechanism": "associative: the centre takes a new group, and the bond breaks afterwards", "lowest_path_found": [{"point": "the reactants' complex", "molecules": "AsSiH₂F₃ + OH⁻ + 3 H₂O", "free_energy_at_25_C_kJ_per_mol": {"ωB97M-V": 35.5, "PBE0-D3(BJ)": 35.2, "r²SCAN-D4": 33.5, "LC-ωPBE-D3(BJ)": 36.4, "CCSD(T)": 36.7, "ωB97M-V in C-PCM": 46.0}, "energy_without_thermal_terms_by_ωB97M-V_kJ_per_mol": -19.4, "centre": "Si2", "centre's_charge": 1.73, "centre's_neighbours": [{"atoms": "Si2–As5", "group": "AsH₂, which leaves", "length_ang": 2.336, "bond_order": 1.01, "charge": -0.01}, {"atoms": "Si2–F1", "group": "F", "length_ang": 1.602, "bond_order": 0.64, "charge": -0.57, "hydrogen_bonds_accepted": 0, "angle_from_the_leaving_atom": 113}, {"atoms": "Si2–F3", "group": "F", "length_ang": 1.606, "bond_order": 0.64, "charge": -0.58, "hydrogen_bonds_accepted": 0, "angle_from_the_leaving_atom": 116}, {"atoms": "Si2–F4", "group": "F", "length_ang": 1.605, "bond_order": 0.64, "charge": -0.57, "hydrogen_bonds_accepted": 0, "angle_from_the_leaving_atom": 113}]}, {"point": "held point 1", "what": "No lower saddle was found for this part, in which Si2–O7 forms and H14 moves from O7 to O6. In its place this is the structure relaxed with Si2–O7 held apart, from which DFT falls to the bonded side when it's let go.", "force_left_on_that_bond_eV_per_ang": 0.03, "free_energy_at_25_C_kJ_per_mol": {"ωB97M-V": 40.4, "PBE0-D3(BJ)": 41.5, "r²SCAN-D4": 39.0, "LC-ωPBE-D3(BJ)": 42.5, "CCSD(T)": 42.1, "ωB97M-V in C-PCM": 47.7}, "energy_without_thermal_terms_by_ωB97M-V_kJ_per_mol": -18.8, "centre": "Si2", "centre's_charge": 1.73, "centre's_neighbours": [{"atoms": "Si2–As5", "group": "AsH₂, which leaves", "length_ang": 2.342, "bond_order": 1.0, "charge": -0.01}, {"atoms": "Si2–F1", "group": "F", "length_ang": 1.608, "bond_order": 0.63, "charge": -0.58, "hydrogen_bonds_accepted": 0, "angle_from_the_leaving_atom": 111}, {"atoms": "Si2–F3", "group": "F", "length_ang": 1.604, "bond_order": 0.64, "charge": -0.58, "hydrogen_bonds_accepted": 0, "angle_from_the_leaving_atom": 118}, {"atoms": "Si2–F4", "group": "F", "length_ang": 1.604, "bond_order": 0.63, "charge": -0.57, "hydrogen_bonds_accepted": 0, "angle_from_the_leaving_atom": 114}, {"atoms": "Si2–O7", "group": "OH₂", "length_ang": 3.369, "bond_order": 0.03, "charge": -0.87, "hydrogen_bonds_accepted": 0, "angle_from_the_leaving_atom": 75}]}, {"point": "intermediate 1", "what": "an adduct", "molecules": "AsSiH₃OF₃⁻ + 3 H₂O", "free_energy_at_25_C_kJ_per_mol": {"ωB97M-V": -66.4, "PBE0-D3(BJ)": -60.3, "r²SCAN-D4": -63.3, "LC-ωPBE-D3(BJ)": -66.7, "CCSD(T)": -61.8, "ωB97M-V in C-PCM": -75.6}, "energy_without_thermal_terms_by_ωB97M-V_kJ_per_mol": -143.4, "centre": "Si2", "centre's_charge": 1.72, "centre's_neighbours": [{"atoms": "Si2–As5", "group": "AsH₂, which leaves", "length_ang": 2.384, "bond_order": 0.88, "charge": -0.17}, {"atoms": "Si2–F1", "group": "F", "length_ang": 1.721, "bond_order": 0.49, "charge": -0.66, "hydrogen_bonds_accepted": 0, "angle_from_the_leaving_atom": 91}, {"atoms": "Si2–F3", "group": "F", "length_ang": 1.649, "bond_order": 0.58, "charge": -0.61, "hydrogen_bonds_accepted": 0, "angle_from_the_leaving_atom": 124}, {"atoms": "Si2–F4", "group": "F", "length_ang": 1.728, "bond_order": 0.46, "charge": -0.63, "hydrogen_bonds_accepted": 1, "angle_from_the_leaving_atom": 90}, {"atoms": "Si2–O6", "group": "OH", "length_ang": 1.684, "bond_order": 0.68, "charge": -0.88, "hydrogen_bonds_accepted": 1, "angle_from_the_leaving_atom": 121}]}, {"point": "saddle 1", "what": "Between the two ends of its descents, Si2–As5 breaks.", "unstable_mode_per_cm": "69i", "that_mode_mostly_changes": ["Si2–As5"], "free_energy_at_25_C_kJ_per_mol": {"ωB97M-V": -22.7, "PBE0-D3(BJ)": -17.6, "r²SCAN-D4": -24.1, "LC-ωPBE-D3(BJ)": -11.9, "CCSD(T)": -21.5, "ωB97M-V in C-PCM": -43.1}, "energy_without_thermal_terms_by_ωB97M-V_kJ_per_mol": -89.6, "centre": "Si2", "centre's_charge": 2.06, "centre's_neighbours": [{"atoms": "Si2–As5", "group": "AsH₂, which leaves", "length_ang": 3.451, "bond_order": 0.15, "charge": -0.65}, {"atoms": "Si2–F1", "group": "F", "length_ang": 1.596, "bond_order": 0.64, "charge": -0.58, "hydrogen_bonds_accepted": 0, "angle_from_the_leaving_atom": 73}, {"atoms": "Si2–F3", "group": "F", "length_ang": 1.61, "bond_order": 0.61, "charge": -0.59, "hydrogen_bonds_accepted": 0, "angle_from_the_leaving_atom": 174}, {"atoms": "Si2–F4", "group": "F", "length_ang": 1.596, "bond_order": 0.64, "charge": -0.58, "hydrogen_bonds_accepted": 0, "angle_from_the_leaving_atom": 79}, {"atoms": "Si2–O6", "group": "OH", "length_ang": 1.584, "bond_order": 0.87, "charge": -0.94, "hydrogen_bonds_accepted": 0, "angle_from_the_leaving_atom": 81}]}, {"point": "intermediate 2", "what": "an intermediate with the bond broken and a new group on the centre", "molecules": "SiHOF₃ + AsH₂⁻ + 3 H₂O", "free_energy_at_25_C_kJ_per_mol": {"ωB97M-V": -33.8, "PBE0-D3(BJ)": -32.1, "r²SCAN-D4": -41.0, "LC-ωPBE-D3(BJ)": -25.2, "CCSD(T)": -35.5, "ωB97M-V in C-PCM": -55.8}, "energy_without_thermal_terms_by_ωB97M-V_kJ_per_mol": -98.2, "centre": "Si2", "centre's_charge": 2.11, "centre's_neighbours": [{"atoms": "Si2–As5", "group": "AsH₂, which leaves", "length_ang": 4.119, "bond_order": 0, "charge": -0.7}, {"atoms": "Si2–F1", "group": "F", "length_ang": 1.592, "bond_order": 0.65, "charge": -0.58, "hydrogen_bonds_accepted": 0, "angle_from_the_leaving_atom": 164}, {"atoms": "Si2–F3", "group": "F", "length_ang": 1.592, "bond_order": 0.64, "charge": -0.57, "hydrogen_bonds_accepted": 0, "angle_from_the_leaving_atom": 60}, {"atoms": "Si2–F4", "group": "F", "length_ang": 1.592, "bond_order": 0.65, "charge": -0.57, "hydrogen_bonds_accepted": 0, "angle_from_the_leaving_atom": 74}, {"atoms": "Si2–O8", "group": "OH", "length_ang": 1.578, "bond_order": 0.89, "charge": -0.95, "hydrogen_bonds_accepted": 0, "angle_from_the_leaving_atom": 84}]}, {"point": "saddle 2", "what": "Between the two ends of its descents, H16 moves from O8 to O6.", "unstable_mode_per_cm": "335i", "that_mode_mostly_changes": ["O6–H16", "O8–H16"], "free_energy_at_25_C_kJ_per_mol": {"ωB97M-V": -28.6, "PBE0-D3(BJ)": -29.5, "r²SCAN-D4": -39.9, "LC-ωPBE-D3(BJ)": -21.5, "CCSD(T)": -30.2, "ωB97M-V in C-PCM": -52.1}, "energy_without_thermal_terms_by_ωB97M-V_kJ_per_mol": -86.8, "note": "By ωB97M-V, with the thermal terms, it lies under a neighbouring minimum, and so is no barrier from that side.", "centre": "Si2", "centre's_charge": 2.1, "centre's_neighbours": [{"atoms": "Si2–As5", "group": "AsH₂, which leaves", "length_ang": 4.249, "bond_order": 0, "charge": -0.71}, {"atoms": "Si2–F1", "group": "F", "length_ang": 1.595, "bond_order": 0.64, "charge": -0.58, "hydrogen_bonds_accepted": 0, "angle_from_the_leaving_atom": 76}, {"atoms": "Si2–F3", "group": "F", "length_ang": 1.596, "bond_order": 0.64, "charge": -0.58, "hydrogen_bonds_accepted": 0, "angle_from_the_leaving_atom": 61}, {"atoms": "Si2–F4", "group": "F", "length_ang": 1.596, "bond_order": 0.64, "charge": -0.58, "hydrogen_bonds_accepted": 0, "angle_from_the_leaving_atom": 165}, {"atoms": "Si2–O8", "group": "OH", "length_ang": 1.571, "bond_order": 0.92, "charge": -0.97, "hydrogen_bonds_accepted": 1, "angle_from_the_leaving_atom": 81}], "other_changing_bonds": [{"atoms": "O6–H16", "length_ang": 1.275, "bond_order": 0.36}, {"atoms": "O8–H16", "length_ang": 1.147, "bond_order": 0.47}]}, {"point": "intermediate 3", "what": "an intermediate with the bond broken and a new group on the centre", "molecules": "SiOF₃⁻ + AsH₂⁻ + H₃O⁺ + 2 H₂O", "free_energy_at_25_C_kJ_per_mol": {"ωB97M-V": -19.7, "PBE0-D3(BJ)": -22.9, "r²SCAN-D4": -34.3, "LC-ωPBE-D3(BJ)": -13.4, "CCSD(T)": -19.8, "ωB97M-V in C-PCM": -40.9}, "energy_without_thermal_terms_by_ωB97M-V_kJ_per_mol": -82.8, "centre": "Si2", "centre's_charge": 2.06, "centre's_neighbours": [{"atoms": "Si2–As5", "group": "AsH₂, which leaves", "length_ang": 4.493, "bond_order": 0, "charge": -0.62}, {"atoms": "Si2–F1", "group": "F", "length_ang": 1.606, "bond_order": 0.62, "charge": -0.59, "hydrogen_bonds_accepted": 0, "angle_from_the_leaving_atom": 75}, {"atoms": "Si2–F3", "group": "F", "length_ang": 1.608, "bond_order": 0.62, "charge": -0.59, "hydrogen_bonds_accepted": 0, "angle_from_the_leaving_atom": 168}, {"atoms": "Si2–F4", "group": "F", "length_ang": 1.605, "bond_order": 0.62, "charge": -0.59, "hydrogen_bonds_accepted": 0, "angle_from_the_leaving_atom": 66}, {"atoms": "Si2–O8", "group": "O", "length_ang": 1.556, "bond_order": 1.03, "charge": -1.06, "hydrogen_bonds_accepted": 2, "angle_from_the_leaving_atom": 77}]}, {"point": "saddle 3", "what": "Between the two ends of its descents, H13 moves from O6 to As5.", "unstable_mode_per_cm": "434i", "that_mode_mostly_changes": ["As5–H13", "O6–H13"], "free_energy_at_25_C_kJ_per_mol": {"ωB97M-V": -20.9, "PBE0-D3(BJ)": -24.6, "r²SCAN-D4": -37.3, "LC-ωPBE-D3(BJ)": -14.9, "CCSD(T)": -20.7, "ωB97M-V in C-PCM": -42.1}, "energy_without_thermal_terms_by_ωB97M-V_kJ_per_mol": -80.8, "note": "By ωB97M-V, with the thermal terms, it lies under a neighbouring minimum, and so is no barrier from that side.", "centre": "Si2", "centre's_charge": 2.05, "centre's_neighbours": [{"atoms": "Si2–As5", "group": "AsH₂, which leaves", "length_ang": 4.466, "bond_order": 0, "charge": -0.55}, {"atoms": "Si2–F1", "group": "F", "length_ang": 1.607, "bond_order": 0.62, "charge": -0.59, "hydrogen_bonds_accepted": 0, "angle_from_the_leaving_atom": 75}, {"atoms": "Si2–F3", "group": "F", "length_ang": 1.608, "bond_order": 0.62, "charge": -0.59, "hydrogen_bonds_accepted": 0, "angle_from_the_leaving_atom": 167}, {"atoms": "Si2–F4", "group": "F", "length_ang": 1.606, "bond_order": 0.62, "charge": -0.59, "hydrogen_bonds_accepted": 0, "angle_from_the_leaving_atom": 66}, {"atoms": "Si2–O8", "group": "O", "length_ang": 1.555, "bond_order": 1.04, "charge": -1.07, "hydrogen_bonds_accepted": 2, "angle_from_the_leaving_atom": 77}], "other_changing_bonds": [{"atoms": "As5–H13", "length_ang": 1.969, "bond_order": 0.4}, {"atoms": "O6–H13", "length_ang": 1.138, "bond_order": 0.51}]}, {"point": "the products' complex", "molecules": "SiH₂O₂F₃⁻ + AsH₃ + 2 H₂O", "free_energy_at_25_C_kJ_per_mol": {"ωB97M-V": -147.1, "PBE0-D3(BJ)": -126.3, "r²SCAN-D4": -140.6, "LC-ωPBE-D3(BJ)": -141.2, "CCSD(T)": -144.5, "ωB97M-V in C-PCM": -156.7}, "energy_without_thermal_terms_by_ωB97M-V_kJ_per_mol": -215.1, "centre": "Si2", "centre's_charge": 2.0, "centre's_neighbours": [{"atoms": "Si2–As5", "group": "AsH₃, which leaves", "length_ang": 4.214, "bond_order": 0, "charge": 0.09}, {"atoms": "Si2–F1", "group": "F", "length_ang": 1.644, "bond_order": 0.59, "charge": -0.61, "hydrogen_bonds_accepted": 0}, {"atoms": "Si2–F3", "group": "F", "length_ang": 1.69, "bond_order": 0.51, "charge": -0.66, "hydrogen_bonds_accepted": 0}, {"atoms": "Si2–F4", "group": "F", "length_ang": 1.716, "bond_order": 0.5, "charge": -0.66, "hydrogen_bonds_accepted": 0}, {"atoms": "Si2–O6", "group": "OH", "length_ang": 1.679, "bond_order": 0.68, "charge": -0.89, "hydrogen_bonds_accepted": 1}, {"atoms": "Si2–O8", "group": "OH", "length_ang": 1.675, "bond_order": 0.69, "charge": -0.89, "hydrogen_bonds_accepted": 1}], "imaginary_modes_counted_as_real_per_cm": ["49i"]}], "barrier": {"at_25_C_kJ_per_mol": {"ωB97M-V": 46.7, "PBE0-D3(BJ)": 42.7, "r²SCAN-D4": 39.3, "LC-ωPBE-D3(BJ)": 54.8, "CCSD(T)": 42.1, "ωB97M-V in C-PCM": 47.7}, "range_over_the_methods_kJ_per_mol": 15.5, "that_range_as_percent_of_ωB97M-V's_barrier": 33, "by_ωB97M-V_it_runs": "from intermediate 1 to intermediate 3", "its_parts_by_ωB97M-V_kJ_per_mol": {"energy_in_a_vacuum": 51.2, "the_continuum": 9.4, "zero_point_energy": -10.9, "thermal_enthalpy": -0.2, "minus_T_times_entropy": -2.8}, "the_same_rise_by_the_structures'_B3LYP-D4_kJ_per_mol": 44.8}, "rates": [{"celsius": 25, "barrier_by_ωB97M-V_kJ_per_mol": 46.7, "log10_of_the_rate_per_second_with_1_mol_per_L_of_etchant": {"ωB97M-V": 4.6, "PBE0-D3(BJ)": 5.3, "r²SCAN-D4": 5.9, "LC-ωPBE-D3(BJ)": 3.2, "CCSD(T)": 5.4, "ωB97M-V in C-PCM": 4.4}}, {"celsius": 80, "barrier_by_ωB97M-V_kJ_per_mol": 50.3, "log10_of_the_rate_per_second_with_1_mol_per_L_of_etchant": {"ωB97M-V": 5.4, "PBE0-D3(BJ)": 5.3, "r²SCAN-D4": 5.6, "LC-ωPBE-D3(BJ)": 4.8, "CCSD(T)": 5.2, "ωB97M-V in C-PCM": 4.3}}], "net_reaction": {"about": "That bond's reaction with the neutral reagent, between separate molecules in the continuum with no explicit water, each at 1 mol/L but for water, which is pure. Against eight measured equilibria, ωB97M-V's net reactions are 28 kJ/mol (109%) too favourable for the four in which HF replaces a borate's OH, and 6 (47%) off on average for the rest.", "smiles": "F[Si](F)(F)[AsH2] + O >> O[Si](F)(F)F + [AsH3]", "free_energy_at_25_C_kJ_per_mol": {"ωB97M-V": -80.6, "PBE0-D3(BJ)": -70.0, "r²SCAN-D4": -82.9, "LC-ωPBE-D3(BJ)": -75.3, "CCSD(T)": -82.5, "ωB97M-V in C-PCM": -91.2}, "energy_without_thermal_terms_by_ωB97M-V_kJ_per_mol": -65.0}, "other_saddles_or_held_points": {"about": "These are the structures' own B3LYP-D4 energies, with no thermal terms, above the reactants' complex. None is on the paths above.", "list": [{"between": ["intermediate 1", "an adduct"], "is_a_saddle": true, "energy_kJ_per_mol": -75.2, "changing_bonds_ang": ["Si–O 2.38"]}, {"between": ["the products' complex", "an intermediate with the bond broken and a new group on the centre"], "is_a_saddle": true, "energy_kJ_per_mol": -62.4, "changing_bonds_ang": ["O–H 1.04", "O–H 1.22", "O–H 1.20"]}, {"between": ["an intermediate with the bond broken and a new group on the centre", "an adduct"], "is_a_saddle": true, "energy_kJ_per_mol": -33.4, "changing_bonds_ang": ["Si–As 3.31"]}, {"between": ["the products' complex", "an adduct"], "is_a_saddle": true, "energy_kJ_per_mol": -33.4, "changing_bonds_ang": ["Si–As 3.31", "As–H 2.32"]}, {"between": ["an intermediate with the bond broken and a new group on the centre", "an adduct"], "is_a_saddle": true, "energy_kJ_per_mol": -31.4, "changing_bonds_ang": ["Si–As 3.35", "O–H 1.05", "O–H 1.45"]}, {"between": ["intermediate 1", "an adduct"], "is_a_saddle": true, "energy_kJ_per_mol": -25.3, "changing_bonds_ang": ["O–H 1.06", "O–H 1.35", "O–H 1.11", "O–H 1.45"]}, {"between": ["the reactants' complex", "an adduct"], "is_a_saddle": false, "energy_kJ_per_mol": 6.3, "changing_bonds_ang": ["Si–O 3.37"]}]}, "starts_in_the_search": 7249, "series": ["SiF₃ bound to a dopant, in which what changes is the group that leaves", "SiF₃–AsH₂ with each etchant"], "structures_ang": {"the separate cluster": ["F -1.300 -0.620 1.153", "Si 0.124 0.010 0.760", "F 0.195 1.382 1.590", "F 1.194 -0.956 1.465", "As 0.564 0.317 -1.513", "H 0.035 -1.090 -1.782", "H -0.812 0.956 -1.673"], "the reactants' complex": ["F 0.498 -0.578 2.042", "Si -1.028 -0.739 1.581", "F -1.739 -1.477 2.817", "F -1.003 -1.853 0.426", "As -1.993 1.274 0.895", "O 1.610 0.127 -1.322", "O 1.566 2.180 0.290", "O 1.988 -2.343 -0.564", "O -0.765 0.115 -2.411", "H -2.035 1.721 2.354", "H -3.369 0.617 0.966", "H 2.237 0.328 -2.032", "H 0.632 2.429 0.347", "H 1.580 1.381 -0.340", "H 1.842 -1.380 -0.861", "H 1.105 -2.660 -0.329", "H -1.288 0.727 -1.872", "H 0.161 0.130 -1.988"], "held point 1": ["F -1.354 1.956 2.658", "Si -0.944 0.644 1.823", "F -0.597 -0.445 2.947", "F 0.473 1.042 1.185", "As -2.596 0.100 0.254", "O 1.413 -0.500 -1.625", "O 0.267 -2.018 0.150", "O 3.281 0.459 -0.069", "O -0.203 1.438 -2.286", "H -3.667 0.543 1.247", "H -2.624 -1.344 0.734", "H 1.746 -0.995 -2.387", "H -0.633 -2.186 -0.162", "H 0.695 -1.449 -0.577", "H 2.769 0.781 0.686", "H 2.579 0.079 -0.699", "H -1.030 1.224 -1.829", "H 0.424 0.672 -2.048"], "intermediate 1": ["F -0.331 -2.883 -1.207", "Si -0.793 -1.645 -0.105", "F -2.016 -2.599 0.453", "F -1.258 -0.424 1.026", "As -1.044 -0.102 -1.904", "O 0.667 -1.789 0.723", "O 1.317 2.243 -0.626", "O 2.260 0.396 1.194", "O -0.978 2.359 1.043", "H -2.355 0.509 -1.434", "H -1.708 -1.065 -2.876", "H 1.249 -2.471 0.354", "H 1.706 1.577 -0.007", "H 0.891 1.705 -1.316", "H 2.050 0.737 2.077", "H 1.668 -0.386 1.078", "H -0.195 2.441 0.455", "H -1.131 1.396 1.072"], "saddle 1": ["F -1.783 -2.524 0.802", "Si -0.484 -2.947 -0.023", "F -0.242 -4.437 0.537", "F -0.870 -3.240 -1.544", "As -1.373 0.208 -1.103", "O 0.877 -2.196 0.279", "O 1.966 0.028 -0.425", "O 1.577 1.955 1.457", "O -0.750 3.063 0.528", "H -2.646 0.289 -1.958", "H -0.482 0.581 -2.297", "H 1.207 -1.285 -0.031", "H 1.825 0.730 0.266", "H 1.546 0.381 -1.225", "H 1.402 1.549 2.320", "H 0.722 2.386 1.199", "H -1.063 2.261 0.012", "H -1.431 3.196 1.206"], "intermediate 2": ["F 2.482 -0.736 3.327", "Si 1.703 -0.058 2.115", "F 2.507 1.279 1.795", "F 1.930 -1.010 0.860", "As 0.729 2.157 -1.219", "O -2.245 -1.680 -0.298", "O -0.079 -1.157 -1.869", "O 0.191 0.162 2.508", "O -1.572 0.738 0.803", "H 2.050 1.400 -1.389", "H 0.454 2.134 -2.727", "H -3.058 -1.669 -0.826", "H -0.224 -1.153 -2.828", "H 0.102 -0.208 -1.642", "H -1.913 -0.120 0.442", "H -1.509 -1.574 -0.953", "H -0.990 1.097 0.080", "H -0.558 0.398 1.821"], "saddle 2": ["F 2.623 1.845 0.724", "Si 2.291 0.442 0.040", "F 2.060 0.768 -1.505", "F 3.660 -0.377 0.083", "As -0.982 2.902 -1.094", "O -1.147 0.410 1.042", "O -2.378 -1.742 -0.057", "O 1.128 -0.361 0.726", "O 0.162 -2.782 -0.311", "H 0.402 3.324 -0.585", "H -1.677 3.956 -0.223", "H -1.699 -0.311 0.630", "H -1.200 1.204 0.403", "H -2.734 -1.569 -0.942", "H 0.607 -2.002 0.088", "H 0.058 0.016 0.896", "H -1.519 -2.208 -0.211", "H 0.346 -3.515 0.296"], "intermediate 3": ["F 2.249 0.650 -1.471", "Si 2.314 0.440 0.121", "F 3.783 -0.171 0.348", "F 2.432 1.931 0.702", "As -1.344 2.956 -0.570", "O -1.196 0.325 1.152", "O -2.380 -1.655 -0.105", "O 1.168 -0.422 0.726", "O 0.139 -2.570 -0.569", "H -0.178 2.540 -1.474", "H -0.416 3.767 0.343", "H -1.743 -0.382 0.674", "H -1.290 1.238 0.573", "H -2.781 -1.388 -0.947", "H 0.587 -1.829 -0.083", "H -0.202 0.033 1.014", "H -1.521 -2.090 -0.350", "H 0.376 -3.374 -0.084"], "saddle 3": ["F 2.234 0.625 -1.483", "Si 2.315 0.435 0.111", "F 3.797 -0.150 0.330", "F 2.423 1.937 0.671", "As -1.339 2.918 -0.548", "O -1.203 0.331 1.166", "O -2.388 -1.653 -0.134", "O 1.186 -0.431 0.737", "O 0.142 -2.565 -0.555", "H -0.170 2.507 -1.449", "H -0.421 3.741 0.364", "H -1.745 -0.368 0.682", "H -1.285 1.285 0.550", "H -2.765 -1.374 -0.982", "H 0.590 -1.824 -0.067", "H -0.221 0.037 1.034", "H -1.522 -2.084 -0.361", "H 0.373 -3.369 -0.066"], "the products' complex": ["F -2.788 -1.140 1.843", "Si -1.513 -0.646 0.929", "F -1.682 -2.025 -0.034", "F -1.365 0.736 1.935", "As 0.885 2.671 -0.073", "O 0.029 -1.156 1.354", "O 0.024 -0.281 -2.510", "O -1.806 0.310 -0.415", "O 1.707 -1.734 -0.759", "H 1.273 3.145 1.325", "H 2.148 3.247 -0.706", "H 0.662 -0.810 -1.983", "H 0.486 -0.547 1.953", "H 1.509 1.297 0.127", "H 1.679 -2.689 -0.919", "H -1.711 1.259 -0.241", "H -0.665 -0.044 -1.855", "H 1.130 -1.593 0.029"]}, "run_times": ["search by a learned potential (OrbMol-v2) plus a model of solvation, 2 runs (11 to 18 atoms): 298 to 889 s each on 16 vCPUs (AMD EPYC).", "convergence of saddles, with the descents to their ends, by B3LYP-D4 in C-PCM water, in PySCF, 13 runs (18 atoms): 226 to 986 s each on 8 vCPUs (AMD EPYC, Intel Xeon).", "relaxation of the lowest candidates by B3LYP-D4 in C-PCM water, in PySCF, 5 runs (18 atoms): 338 to 880 s each on 8 vCPUs (AMD EPYC, Intel Xeon).", "vibrations by B3LYP-D4 in C-PCM water, in PySCF, 9 runs (18 atoms): 263 to 604 s each on 16 vCPUs (AMD EPYC, Intel Xeon).", "def2-TZVPD single points in PySCF, in four functionals in SMD water, and in ωB97M-V also in C-PCM and a vacuum, 18 runs (3 to 18 atoms): 18 to 506 s each on 4 vCPUs (AMD EPYC).", "search by a learned potential (OrbMol-v2) plus a model of solvation, 4 runs (3 to 7 atoms): 10 to 93 s each on 4 vCPUs (AMD EPYC).", "relaxation of the lowest candidates by B3LYP-D4 in C-PCM water, in PySCF, 5 runs (3 to 11 atoms): 16 to 108 s each on 4 vCPUs (AMD EPYC).", "vibrations by B3LYP-D4 in C-PCM water, in PySCF, 5 runs (3 to 11 atoms): 7 to 101 s each on 4 vCPUs (AMD EPYC)."]}